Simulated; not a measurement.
{"formula": "Pd4Pt4Au", "space_group": "I4/mmm", "property": "Bader charges", "method": {"name": "r²SCAN, with Bader's analysis of the density", "program": "our DFT code", "known_error": "In our tests on over 100 crystals, our DFT code's and VASP's mean charges of an element differed by 0.01 e in the median, and by about 0.3 e at most, in perchlorates, where our DFT code's match a calculation with all the electrons."}, "notes": ["A Bader charge is not an oxidation state: in a salt it's usually smaller, and in an alloy it also counts how the atoms share the space.", "Our own script averages the atoms' charges, and gives any maximum of the density on a bond between two like atoms of a non-metal or metalloid to those atoms.", "Electrons between the atoms, as in an electride, count as an atom's unless the density has a maximum there.", "The values leave out spin–orbit coupling."], "caution": "The crystal's structure or ground state is in some doubt; see the notes after the results.", "values": {"mean_charges_e": {"Pd": 0.11, "Pt": -0.1, "Au": -0.03}, "mean_basin_volumes_Å3": {"Pd": 14.3, "Pt": 16.3, "Au": 16.0}}, "structure": {"cell": {"a": 8.351, "c": 3.966}, "sites": [["Pd", "8i", 0.3344, 0, 0], ["Pt", "8h", 0.3309, 0.3309, 0], ["Au", "2a", 0, 0, 0]], "relaxed_in": "r²SCAN", "starting_structure": "a calculated one from the Alexandria database"}, "ground_state": {"method": "r²SCAN", "program": "our DFT code", "energy_above_hull_meV_per_atom": 57, "magnetic_order": "ferromagnetic", "kind_of_order_is_decided_in_this_method": false}, "notes_on_the_results": {"notes": ["The remaining notes are on the crystal's structure and ground state.", "The magnetic order is undecided, since the lowest states are too close to rank with confidence. DFT often gives a metal weak moments that the real one lacks, so this one's may not be real.", "The moments vanish in a run with spin–orbit coupling, so the magnetic order that is given may exist only without it."]}, "run_times": {"this_property": ["Our DFT code, r²SCAN single point with Bader charges (9 atoms, 648 k-points, spin-polarised): 98 s on 4 vCPUs (AMD EPYC)."]}}